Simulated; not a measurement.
{"formula": "AgAu7In2Bi2", "space_group": "C2/m", "property": "plasma frequency and Fermi velocity", "method": {"name": "r²SCAN", "program": "The DFT code and BoltzTraP2 26.3.1", "known_error": "In our tests on 28 metals, its plasma frequencies missed the measured ones by 13% in the median and were mostly too high, most of all in the magnets Fe and FeSn, at 1.7 and 2.6 times the measured."}, "notes": ["BoltzTraP2 interpolated the bands from 13537 irreducible k-points. The sums over the Fermi surface are at 300 K, without spin–orbit coupling. The plasma frequency is Drude's, unscreened. All electrons are taken to have one mean free path λ, which isn't calculated. Correlations that make electrons heavier are left out."], "structure": {"cell": {"a": 5.866, "b": 5.863, "c": 15.5, "beta": 93.83}, "sites": [["Ag", "2a", 0, 0, 0], ["Au", "2b", 0, 0.5, 0], ["Au", "4i", 0.3475, 0, 0.5712], ["Au", "8j", 0.2249, 0.2505, 0.8657], ["In", "4i", 0.4513, 0, 0.7441], ["Bi", "4i", 0.1377, 0, 0.3991]], "relaxed_in": "r²SCAN", "starting_structure": "a calculated one from the Alexandria database"}, "values": {"plasma_frequency_eV": 5.36, "rms_fermi_velocity_1e5_m_per_s": 7.84, "resistivity_times_mean_free_path_1e-16_ohm_m2": 14.6, "lowest_plasma_frequency_eV": 4.0, "highest_plasma_frequency_eV": 5.93, "resistivity_times_mean_free_path_along_best_axis_1e-16_ohm_m2": 12.0, "resistivity_times_mean_free_path_along_worst_axis_1e-16_ohm_m2": 23.6}, "ground_state": {"method": "r²SCAN", "program": "dft", "energy_above_hull_meV_per_atom": 84, "magnetic_order": "none"}, "notes_on_the_results": {"notes": ["The plasma frequency is 5.93 eV along b, 5.92 along a and 4.00 normal to the ab plane, with a root mean square of 5.36. On their own k-mesh, these sums have 0.40 states per eV and atom at the Fermi level.", "The resistivity times λ is 12.0 × 10⁻¹⁶ Ω m² along b, 12.5 at 2° from a and 23.6 at 2° from the normal to the ab plane, with a harmonic mean of 14.6."]}, "run_times": {"this_property": ["r²SCAN single point with band energies, 32 runs (12 atoms, 192 k-points): from 25 s (bands at 86 k-points) to 2.3 min (bands at 846 k-points) on 16 vCPUs, summing to 31 min.", "BoltzTraP2, band interpolation and Boltzmann transport, 4 runs (12 atoms, 10 bands): from 6 s (86 irreducible k-points) to 19 s (1,668 irreducible k-points) on 4 vCPUs (AMD EPYC), summing to 43 s.", "BoltzTraP2, band interpolation and Boltzmann transport, 2 runs (12 atoms, 10 bands): 73 s (4,769 irreducible k-points) and 12 min (13,537 irreducible k-points) on 32 vCPUs (AMD EPYC).", "Together these used 15 vCPU-hours."]}}